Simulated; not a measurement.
{"formula": "Mg2Sn", "space_group": "Fm-3m", "property": "band gap", "method": {"name": "HSE06, without phonons or spin–orbit coupling, but for the values that name the coupling", "program": "dft"}, "notes": ["The change that spin–orbit coupling makes to the gap is from HSE06 made self-consistent with it.", "In our tests on 16 gaps under 4 eV, HSE06 with the coupling was 0.2 eV narrower than measured on average, and it can be 1 eV narrower in an ionic crystal."], "caution": "Some of these results are doubtful; see the notes after them.", "structure": {"cell": {"a": 6.761}, "sites": [["Mg", "8c", 0.25, 0.25, 0.25], ["Sn", "4a", 0, 0, 0]], "relaxed_in": "r²SCAN", "starting_structure": "a measured one from the Crystallography Open Database"}, "values": {"band_gap_eV": 0.2, "gap_type": "indirect", "valence_top_at": "Γ", "conduction_bottom_at": "X", "least_direct_gap_eV": 2.05, "least_direct_gap_at": "Γ", "band_gap_with_spin_orbit_eV": 0.0}, "measured": ["The measured band gap is 0.35 eV, an indirect gap, extrapolated to 0 K, taken here to be of the form with space group Fm-3m (quoted by Zaitsev et al., Thermoelectrics for Power Generation - A Look at Trends in the Technology, 2016).", "A measured gap includes the effects of vibrations and of spin–orbit coupling, which usually narrow it, and an optical one is lower again by the exciton's binding. Where the gap is indirect, a value that isn't said to be direct or indirect may be the lowest direct gap.", "Measured: band gap 0.21 eV (antifluorite, 298 K).", "Measured: band gap 0.33 eV (0 K, indirect).", "Measured: smallest direct gap 1.2 eV."], "ground_state": {"method": "r²SCAN", "program": "dft", "energy_above_hull_meV_per_atom": 0, "band_gap_eV": 0.2, "band_gap_with_spin_orbit_eV": 0.0, "magnetic_order": "none"}, "notes_on_the_results": {"notes": ["With the coupling, any gap is under 0.05 eV."], "on_the_method": {"known_error": "In our tests on 27 semiconductors to which it gave under 1 eV, HSE06 missed the measured gap by 0.2 eV on average."}}, "run_times": {"this_property": ["HSE06 single point with band energies (3 atoms, 6×6×6 k-mesh, bands at 2 k-points): 8 s on 16 vCPUs (Intel Xeon).", "HSE06 single point (3 atoms, 4×4×4 k-mesh): 4 s on 16 vCPUs (Intel Xeon).", "HSE06+SOC single point, 2 runs (3 atoms): 10 s (4×4×4 k-mesh) and 28 s (6×6×6 k-mesh) on 16 vCPUs (Intel Xeon).", "Together these used 13 vCPU-minutes."]}}